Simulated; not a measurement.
{"series": "A free film of cubic (Fm-3m) HfO2 with (100) faces, 6 layers of cations thick, at its crystal's own lattice, with both faces ended alike", "what_changes": "the ending", "about": "These values are gathered from the members' own records, and the series may have further members that aren't given here. A pair of members is compared in the methods that have both. The methods disagree on it if two put it in opposite orders, each by more than any stated margin, and it's otherwise too close to tell if one is within that margin. Signs are counted likewise. A percentage is null where the mean size is within the margin. Agreement between methods doesn't show that they're right.", "quantities": [{"quantity": "the film's gap, in eV", "methods_and_checks": [{"for": ["bare"], "about": "Single points, in VASP unless another code is named, on r²SCAN+rVV10 structures that the learned potential PET-MAD searched, at 0 K with static nuclei. One-shot HSE06 is HSE06's energy and levels on r²SCAN+rVV10's orbitals, without self-consistency. The crystals' ionisation energies in HSE06, one-shot or self-consistent, against 9 from photoemission on oxides and GaN: 7% off on average (our mark is 10%), and 3 are too large in size; the changes between them are 71% off (mark 50%), and 24 of 27 go the right way. This missed our marks. A search with twice the effort, from another seed, found a lower form, by over 0.02 J/m², in 0 of 40 bare films that keep their phase. The largest gain was 0.00 J/m², or 0% of their mean surface energy. The records give the forms so found, but a film with no such start may have missed as much. One-shot gaps are wider than self-consistent ones by 10% in TiO2, 32% in CeO2, and within 5% of them in our other compounds that had both."}, {"for": ["1 × (H2O taken up) on each face", "2 × (H2O taken up) on each face"], "about": "Single points, in VASP unless another code is named, on r²SCAN+rVV10 structures that the learned potential PET-MAD searched, at 0 K with static nuclei. One-shot HSE06 is HSE06's energy and levels on r²SCAN+rVV10's orbitals, without self-consistency. The crystals' ionisation energies in HSE06, one-shot or self-consistent, against 9 from photoemission on oxides and GaN: 7% off on average (our mark is 10%), and 3 are too large in size; the changes between them are 71% off (mark 50%), and 24 of 27 go the right way. This missed our marks. A search with twice the effort, from another seed, found a lower form, by over 0.02 J/m², in 3 of 34 films with an ending or moved ions that keep their phase. The largest gain was 0.09 J/m², or 8% of their mean surface energy. The records give the forms so found, but a film with no such start may have missed as much. With hydrogen on the faces, the levels depend on which of several nearly tied arrangements is lowest. In 33 of our first 94 watered films with several forms, those within 0.1 eV of each other differed by over 0.5 eV in the vacuum's step, and by up to 1.9 eV, or 30% of an ionisation energy. One-shot gaps are wider than self-consistent ones by 10% in TiO2, 32% in CeO2, and within 5% of them in our other compounds that had both."}], "members": [{"member": "bare", "note": "It keeps its phase only while its symmetry is held.", "r²SCAN+rVV10": 2.52, "one-shot HSE06": 3.69, "HSE06": 3.57}, {"member": "1 × (H2O taken up) on each face", "note": "It has left its phase, as it was cut, and its middle fits the monoclinic (P2₁/c) crystal.", "r²SCAN+rVV10": 4.61, "one-shot HSE06": 5.84, "HSE06": 5.73}, {"member": "2 × (H2O taken up) on each face", "note": "It has left its phase, as it was cut, and its middle fits the polar orthorhombic (Pca2₁) crystal. The first empty level of the film lies so near the vacuum's that it may be a state of the vacuum.", "r²SCAN+rVV10": 4.92, "one-shot HSE06": 5.59, "HSE06": 5.54}], "agreement": {"margin": 0.05, "all methods": {"on_each_member's_sign": {"agree": 3, "disagree": 0}, "on_each_pair's_order": {"agree": 2, "disagree": 1}}, "one-shot HSE06 against r²SCAN+rVV10": {"on_each_member's_sign": {"agree": 3, "disagree": 0}, "on_each_pair's_order": {"agree": 2, "disagree": 1}, "mean_difference": 1.02, "mean_absolute_difference_as_percent_of_the_mean_size": 25.5, "mean_absolute_difference_in_changes_between_members_as_percent_of_their_mean_size": 23.3}, "HSE06 against r²SCAN+rVV10": {"on_each_member's_sign": {"agree": 3, "disagree": 0}, "on_each_pair's_order": {"agree": 2, "disagree": 1}, "mean_difference": 0.93, "mean_absolute_difference_as_percent_of_the_mean_size": 23.2, "mean_absolute_difference_in_changes_between_members_as_percent_of_their_mean_size": 20.8}}}, {"quantity": "the film's energy over the compound's usual crystal, against free H2O at 0 K, in meV per cation", "methods_and_checks": ["Single points, in VASP unless another code is named, on r²SCAN+rVV10 structures that the learned potential PET-MAD searched, at 0 K with static nuclei. One-shot HSE06 is HSE06's energy and levels on r²SCAN+rVV10's orbitals, without self-consistency. r²SCAN+rVV10's adsorption energies of water, with no vibrations, against 10 heats measured on oxides' powders: 39% off on average (our mark is 25%), and 10 are too large in size; the changes between them are 59% off (mark 50%), and 26 of 33 go the right way. This missed our marks. r²SCAN+rVV10's adsorption energies of water and ammonia, with no vibrations, against 6 from thermal desorption off single faces of TiO2 and MgO: 24% off on average (our mark is 25%), and 5 are too large in size; the changes between them are 40% off (mark 50%), and 6 of 6 go the right way. This met our marks. r²SCAN+rVV10's surface energies with water, against 7 measured on powders: 62% off on average (our mark is 25%), and 0 are too large in size; the changes between them are 92% off (mark 50%), and 13 of 17 go the right way. This missed our marks. A search with twice the effort, from another seed, found a lower form, by over 0.02 J/m², in 3 of 34 films with an ending or moved ions that keep their phase. The largest gain was 0.09 J/m², or 8% of their mean surface energy. The records give the forms so found, but a film with no such start may have missed as much."], "members": [{"member": "1 × (H2O taken up) on each face", "note": "It has left its phase, as it was cut, and its middle fits the monoclinic (P2₁/c) crystal.", "r²SCAN+rVV10": 210.0, "r²SCAN": 175.0, "PBEsol": 154.9, "LDA": 121.4, "one-shot HSE06": 167.1, "HSE06": 164.6}, {"member": "2 × (H2O taken up) on each face", "note": "It has left its phase, as it was cut, and its middle fits the polar orthorhombic (Pca2₁) crystal. The first empty level of the film lies so near the vacuum's that it may be a state of the vacuum.", "r²SCAN+rVV10": 60.0, "r²SCAN": 62.5, "PBEsol": 39.7, "LDA": -57.0, "one-shot HSE06": 105.2, "HSE06": 103.5}], "agreement": {"margin": 3.0, "all methods": {"on_each_member's_sign": {"agree": 1, "disagree": 1}, "on_each_pair's_order": {"agree": 1, "disagree": 0}}, "r²SCAN against r²SCAN+rVV10": {"on_each_member's_sign": {"agree": 2, "disagree": 0}, "on_each_pair's_order": {"agree": 1, "disagree": 0}, "mean_difference": -16.2, "mean_absolute_difference_as_percent_of_the_mean_size": 13.9, "mean_absolute_difference_in_changes_between_members_as_percent_of_their_mean_size": 25.0}, "PBEsol against r²SCAN+rVV10": {"on_each_member's_sign": {"agree": 2, "disagree": 0}, "on_each_pair's_order": {"agree": 1, "disagree": 0}, "mean_difference": -37.7, "mean_absolute_difference_as_percent_of_the_mean_size": 27.9, "mean_absolute_difference_in_changes_between_members_as_percent_of_their_mean_size": 23.2}, "LDA against r²SCAN+rVV10": {"on_each_member's_sign": {"agree": 1, "disagree": 1}, "on_each_pair's_order": {"agree": 1, "disagree": 0}, "mean_difference": -103.0, "mean_absolute_difference_as_percent_of_the_mean_size": 76.1, "mean_absolute_difference_in_changes_between_members_as_percent_of_their_mean_size": 18.9}, "one-shot HSE06 against r²SCAN+rVV10": {"on_each_member's_sign": {"agree": 2, "disagree": 0}, "on_each_pair's_order": {"agree": 1, "disagree": 0}, "mean_difference": 1.15, "mean_absolute_difference_as_percent_of_the_mean_size": 32.6, "mean_absolute_difference_in_changes_between_members_as_percent_of_their_mean_size": 58.7}, "HSE06 against r²SCAN+rVV10": {"on_each_member's_sign": {"agree": 2, "disagree": 0}, "on_each_pair's_order": {"agree": 1, "disagree": 0}, "mean_difference": -0.95, "mean_absolute_difference_as_percent_of_the_mean_size": 32.9, "mean_absolute_difference_in_changes_between_members_as_percent_of_their_mean_size": 59.3}}}, {"quantity": "the energy of the change from the bare film, against free H2O at 0 K, in eV for each (H2O taken up)", "methods_and_checks": ["Single points, in VASP unless another code is named, on r²SCAN+rVV10 structures that the learned potential PET-MAD searched, at 0 K with static nuclei. One-shot HSE06 is HSE06's energy and levels on r²SCAN+rVV10's orbitals, without self-consistency. r²SCAN+rVV10's adsorption energies of water, with no vibrations, against 10 heats measured on oxides' powders: 39% off on average (our mark is 25%), and 10 are too large in size; the changes between them are 59% off (mark 50%), and 26 of 33 go the right way. This missed our marks. r²SCAN+rVV10's adsorption energies of water and ammonia, with no vibrations, against 6 from thermal desorption off single faces of TiO2 and MgO: 24% off on average (our mark is 25%), and 5 are too large in size; the changes between them are 40% off (mark 50%), and 6 of 6 go the right way. This met our marks. r²SCAN+rVV10's surface energies with water, against 7 measured on powders: 62% off on average (our mark is 25%), and 0 are too large in size; the changes between them are 92% off (mark 50%), and 13 of 17 go the right way. This missed our marks. A search with twice the effort, from another seed, found a lower form, by over 0.02 J/m², in 3 of 34 films with an ending or moved ions that keep their phase. The largest gain was 0.09 J/m², or 8% of their mean surface energy. The records give the forms so found, but a film with no such start may have missed as much."], "members": [{"member": "1 × (H2O taken up) on each face", "note": "It has left its phase, as it was cut, and its middle fits the monoclinic (P2₁/c) crystal.", "r²SCAN+rVV10": -4.664, "r²SCAN": -4.599, "PBEsol": -4.271, "LDA": -4.628, "one-shot HSE06": -4.408, "HSE06": -4.405}, {"member": "2 × (H2O taken up) on each face", "note": "It has left its phase, as it was cut, and its middle fits the polar orthorhombic (Pca2₁) crystal. The first empty level of the film lies so near the vacuum's that it may be a state of the vacuum.", "r²SCAN+rVV10": -2.782, "r²SCAN": -2.637, "PBEsol": -2.481, "LDA": -2.849, "one-shot HSE06": -2.39, "HSE06": -2.386}], "agreement": {"margin": 0.03, "all methods": {"on_each_member's_sign": {"agree": 2, "disagree": 0}, "on_each_pair's_order": {"agree": 1, "disagree": 0}}, "r²SCAN against r²SCAN+rVV10": {"on_each_member's_sign": {"agree": 2, "disagree": 0}, "on_each_pair's_order": {"agree": 1, "disagree": 0}, "mean_difference": 0.105, "mean_absolute_difference_as_percent_of_the_mean_size": 2.8, "mean_absolute_difference_in_changes_between_members_as_percent_of_their_mean_size": 4.3}, "PBEsol against r²SCAN+rVV10": {"on_each_member's_sign": {"agree": 2, "disagree": 0}, "on_each_pair's_order": {"agree": 1, "disagree": 0}, "mean_difference": 0.347, "mean_absolute_difference_as_percent_of_the_mean_size": 9.3, "mean_absolute_difference_in_changes_between_members_as_percent_of_their_mean_size": 4.9}, "LDA against r²SCAN+rVV10": {"on_each_member's_sign": {"agree": 2, "disagree": 0}, "on_each_pair's_order": {"agree": 1, "disagree": 0}, "mean_difference": -0.0155, "mean_absolute_difference_as_percent_of_the_mean_size": 1.4, "mean_absolute_difference_in_changes_between_members_as_percent_of_their_mean_size": 5.5}, "one-shot HSE06 against r²SCAN+rVV10": {"on_each_member's_sign": {"agree": 2, "disagree": 0}, "on_each_pair's_order": {"agree": 1, "disagree": 0}, "mean_difference": 0.324, "mean_absolute_difference_as_percent_of_the_mean_size": 8.7, "mean_absolute_difference_in_changes_between_members_as_percent_of_their_mean_size": 7.2}, "HSE06 against r²SCAN+rVV10": {"on_each_member's_sign": {"agree": 2, "disagree": 0}, "on_each_pair's_order": {"agree": 1, "disagree": 0}, "mean_difference": 0.327, "mean_absolute_difference_as_percent_of_the_mean_size": 8.8, "mean_absolute_difference_in_changes_between_members_as_percent_of_their_mean_size": 7.3}}}]}